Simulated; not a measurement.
{"material": "amorphous Si₇₀N₃₀ at 2.268 g/cm³", "family": "covalent amorphous films", "design": {"base": "Si", "second": "N", "second_percent": 30, "third": null, "third_percent": 0, "fourth": null, "fourth_percent": 0, "packing": 87}, "nominal_atomic_percent": {"N": 30.0, "Si": 70.0}, "method": "One cell of this glass, which learned potentials quenched from the melt and DFT then relaxed. One cell's values scatter about the glass's. Springs hindered gas molecules from forming while it was hot, and where there is Si they also hinder any O from bonding to C or H. The density is an input. So fast a quench leaves far more dangling bonds than a real film has, and the composition may really crystallise or unmix. VASP then calculated the cells in r²SCAN+rVV10 at one k-point, without spin. A cell counts as relaxed if no force is over 0.15 eV/Å. A learned potential proposes how the ions follow a strain or a field, and directions in which it slides are pinned. That can leave one cell's modulus a fifth too high. The moduli are Voigt's averages, an upper bound. Neighbours are counted within 0.4 Å of the sum of their covalent radii but not across four-membered rings, and their means are over the atoms other than hydrogen. The mean bond length averages each kind of bond's median, and leaves out bonds to hydrogen. The formation energy is from the elements' crystals and molecules, whose runs had their own cutoff and k-meshes, with no correction. The electrons' responses are plain r²SCAN's. The spectrum is of independent electrons on a finer mesh, with the empty bands raised by HSE06's shift. The index is at 633 nm, from ε∞ in a finite field, with that spectrum's dispersion. A defect's absorption can pull a cell's index below √ε∞.", "check_against_measurements": {"summary": "Against measurements on deposited films, at their measured densities, this method's mean error, and its root-mean-square error in a change, were: Young's modulus 15% high and 31% (9 cases, and 4 with no value); index 31% high and 76% (10 cases, and 7 with no value); dielectric constant κ 4% low and 23% (13 cases, and 1 with no value). Over amorphous materials of all sorts, they were 1% high and 2% for 50 bond lengths, and 1% high and 13% for 53 coordination numbers. The index did no better than predicting no change. No formation energy or thermal conductivity was compared.", "properties": {"Young's modulus": {"bar": "missed, with an error in a change of 31%, against a bar of 22% and 143% for predicting no change", "least_change_taken_as_resolved": "37%"}, "dielectric constant κ": {"bar": "missed, with an error in a change of 23%, against a bar of 15% and 40% for predicting no change", "least_change_taken_as_resolved": "27%"}, "mean bond length": {"bar": "missed, with an error in a change of 2.7% among films, against a bar of 2% and 22% for predicting no change", "least_change_taken_as_resolved": "4%"}, "mean coordination number": {"bar": "missed, with an error in a change of 13% (15% among films), against a bar of 10% and 69% for predicting no change", "least_change_taken_as_resolved": "17%"}}, "failed": {"refractive index": "an error in a change of 76%, against a bar of 3.5% and 18% for predicting no change"}}, "atoms_in_the_cell": {"N": 30, "Si": 70}, "density_g_per_cm3": 2.268, "youngs_modulus_gpa": 107.595, "mean_coordination": 3.58, "mean_bond_length_angstrom": 2.086, "formation_energy_ev_per_atom": -0.324, "pressure_gpa": -4.479, "bulk_modulus_gpa": 70.606, "shear_modulus_gpa": 43.175, "hse06_gap_between_levels_at_gamma_ev": 0.498, "failures": ["It gave no response to a field. Its gap in r²SCAN is under 0.25 eV, which is too narrow for a finite field."], "structure_from_the_learned_potential": {"cubic_cell_side_angstrom": 12.044, "positions_angstrom": {"N": [[9.928, 0.2, 11.373], [4.746, 4.962, 5.351], [6.399, 3.571, 9.683], [0.123, 7.238, 11.928], [10.697, 3.096, 9.138], [8.464, 1.472, 1.435], [10.151, 7.443, 9.993], [0.763, 3.154, 10.996], [8.802, 9.922, 10.134], [8.694, 2.827, 11.062], [0.1, 4.909, 1.398], [4.038, 4.14, 8.122], [1.314, 2.782, 8.214], [8.247, 2.742, 7.734], [5.693, 2.413, 6.566], [10.579, 4.911, 11.289], [8.752, 5.108, 9.162], [7.334, 11.253, 0.241], [6.103, 0.328, 2.506], [11.979, 0.62, 9.406], [2.067, 6.855, 2.032], [11.525, 9.895, 10.772], [3.213, 0.981, 7.168], [3.812, 3.151, 10.831], [10.951, 2.426, 0.807], [0.503, 0.695, 6.421], [2.28, 5.345, 11.805], [6.066, 1.83, 12.013], [4.644, 5.823, 10.358], [6.522, 5.046, 7.368]], "Si": [[0.703, 11.958, 4.804], [11.573, 11.68, 10.847], [6.936, 0.747, 1.056], [4.768, 6.747, 5.463], [5.142, 11.122, 5.96], [11.893, 1.328, 1.883], [2.808, 8.517, 10.991], [11.067, 6.411, 6.743], [0.536, 9.727, 2.021], [11.351, 0.316, 7.685], [7.349, 0.046, 3.729], [0.56, 8.947, 11.86], [5.155, 7.826, 3.403], [5.1, 9.426, 10.561], [4.766, 4.155, 9.743], [9.557, 7.357, 1.667], [7.506, 4.174, 8.436], [8.143, 9.843, 3.46], [2.5, 7.917, 8.67], [3.752, 6.31, 2.188], [6.202, 9.907, 0.604], [7.171, 8.243, 2.08], [9.477, 6.629, 8.587], [11.444, 9.933, 7.588], [10.004, 3.744, 3.82], [3.127, 0.589, 1.301], [1.864, 9.792, 4.954], [1.808, 1.411, 3.166], [7.066, 1.539, 7.26], [4.172, 9.948, 4.099], [1.073, 7.537, 3.312], [6.062, 6.758, 7.412], [4.339, 1.632, 11.553], [3.702, 6.364, 11.753], [7.857, 8.163, 7.61], [1.753, 1.823, 6.84], [4.63, 11.749, 9.925], [11.053, 5.594, 2.663], [10.569, 6.673, 11.516], [7.432, 11.625, 5.994], [11.651, 3.843, 0.139], [10.786, 8.739, 5.59], [9.028, 1.534, 3.128], [2.719, 2.69, 4.817], [9.541, 1.742, 0.122], [2.339, 6.718, 5.24], [8.488, 11.367, 10.998], [5.189, 4.086, 6.773], [3.391, 4.83, 4.224], [2.246, 4.009, 10.742], [6.847, 0.291, 9.308], [7.295, 9.851, 9.179], [10.762, 11.981, 3.423], [1.029, 11.769, 0.692], [7.076, 2.328, 10.676], [4.404, 1.36, 5.942], [4.806, 11.195, 2.159], [1.37, 6.235, 7.368], [2.278, 4.271, 8.418], [4.704, 7.239, 9.261], [1.142, 6.126, 0.776], [10.48, 9.402, 3.091], [10.555, 4.188, 5.917], [10.007, 2.538, 7.604], [9.66, 4.013, 10.163], [10.34, 9.17, 9.728], [8.529, 9.451, 5.764], [0.191, 2.381, 9.497], [1.877, 9.812, 7.411], [3.569, 11.447, 7.803]]}}, "structure_relaxed_by_dft": {"cubic_cell_side_angstrom": 12.044, "positions_angstrom": {"N": [[9.901, 0.194, 11.358], [4.726, 4.956, 5.358], [6.41, 3.669, 9.703], [0.091, 7.192, 11.933], [10.708, 3.07, 9.148], [8.446, 1.493, 1.426], [10.17, 7.421, 9.973], [0.784, 3.139, 10.996], [8.808, 9.917, 10.053], [8.675, 2.836, 11.057], [0.103, 4.852, 1.383], [4.048, 4.157, 8.13], [1.328, 2.8, 8.225], [8.249, 2.751, 7.733], [5.694, 2.395, 6.583], [10.587, 4.887, 11.268], [8.787, 5.098, 9.133], [7.325, 11.281, 0.202], [6.094, 0.296, 2.508], [11.998, 0.609, 9.436], [2.026, 6.805, 2.028], [11.51, 9.874, 10.84], [3.195, 0.979, 7.13], [3.832, 3.175, 10.836], [10.937, 2.411, 0.777], [0.476, 0.735, 6.447], [2.286, 5.335, 11.792], [6.048, 1.877, 0.011], [4.626, 5.881, 10.348], [6.532, 5.043, 7.337]], "Si": [[0.676, 11.98, 4.859], [11.555, 11.671, 10.891], [6.919, 0.75, 1.048], [4.769, 6.745, 5.448], [5.116, 11.115, 5.939], [11.852, 1.34, 1.888], [2.792, 8.555, 11.014], [11.148, 6.403, 6.772], [0.496, 9.719, 2.085], [11.354, 0.303, 7.732], [7.351, 0.044, 3.729], [0.544, 8.893, 11.901], [5.145, 7.857, 3.405], [5.037, 9.462, 10.549], [4.778, 4.214, 9.75], [9.483, 7.278, 1.589], [7.508, 4.194, 8.429], [8.31, 9.911, 3.452], [2.517, 7.946, 8.676], [3.739, 6.338, 2.187], [6.2, 9.922, 0.559], [7.194, 8.334, 2.093], [9.527, 6.598, 8.551], [11.471, 9.917, 7.679], [9.934, 3.807, 3.846], [3.113, 0.575, 1.305], [1.666, 9.796, 5.03], [1.798, 1.374, 3.181], [7.069, 1.519, 7.305], [4.066, 9.938, 4.11], [0.978, 7.407, 3.31], [6.091, 6.756, 7.393], [4.346, 1.647, 11.563], [3.676, 6.399, 11.739], [7.966, 8.076, 7.504], [1.747, 1.849, 6.842], [4.666, 11.776, 9.942], [11.038, 5.573, 2.598], [10.545, 6.638, 11.499], [7.415, 11.614, 6.006], [11.657, 3.817, 0.108], [11.033, 8.73, 5.622], [8.921, 1.647, 3.124], [2.727, 2.692, 4.802], [9.519, 1.737, 0.096], [2.316, 6.68, 5.203], [8.441, 11.391, 10.893], [5.189, 4.079, 6.777], [3.411, 4.812, 4.185], [2.267, 4.005, 10.732], [6.861, 0.392, 9.378], [7.323, 9.704, 9.095], [10.708, 0.149, 3.528], [0.995, 11.757, 0.762], [7.032, 2.367, 10.659], [4.406, 1.369, 5.921], [4.79, 11.159, 2.15], [1.422, 6.238, 7.384], [2.303, 4.283, 8.409], [4.743, 7.293, 9.24], [1.132, 6.081, 0.749], [10.468, 9.076, 2.939], [10.644, 4.144, 5.936], [10.001, 2.522, 7.633], [9.658, 3.993, 10.155], [10.358, 9.155, 9.745], [8.698, 9.498, 5.77], [0.21, 2.373, 9.511], [1.881, 9.865, 7.476], [3.581, 11.479, 7.841]]}}, "run_times": ["melt and quenches on learned NEPs in LAMMPS, and an anneal on PET-MAD-S 1.6, 6 runs (100 atoms): 3,555 to 4,152 s each on 4 vCPUs (AMD EPYC).", "r²SCAN+rVV10 relaxation in VASP, 6 runs (100 atoms): 498 to 1,615 s each on 16 vCPUs (AMD EPYC, Intel Xeon).", "r²SCAN response to a field in VASP, 3 runs (100 atoms): 1,474 to 1,854 s each on 16 vCPUs (AMD EPYC).", "r²SCAN response to a field in VASP (again, by damped steps, as the Born charges had missed their sum rule) (100 atoms): 4,350 s on 16 vCPUs (Intel Xeon).", "r²SCAN+rVV10 force constants in VASP, 3 runs (100 atoms): 439 to 1,104 s each on 16 vCPUs (AMD EPYC, Intel Xeon).", "r²SCAN+rVV10 elastic constants in VASP, 6 runs (100 atoms): 994 to 1,419 s each on 16 vCPUs (AMD EPYC, Intel Xeon).", "HSE06 levels in VASP, 4 runs (100 atoms): 92 to 239 s each on 16 vCPUs (AMD EPYC).", "r²SCAN optical spectrum in VASP, 4 runs (100 atoms): 494 to 1,106 s each on 16 vCPUs (AMD EPYC, Intel Xeon).", "r²SCAN response to a field in VASP, with no result: 65 s on 16 vCPUs (AMD EPYC)."]}